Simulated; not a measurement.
{"formula": "Sr2CrO5", "space_group": "C2/m", "property": "spin–orbit splittings at the band edges", "method": {"name": "r²SCAN with spin–orbit coupling", "program": "dft", "known_error": "In our tests on 11 semiconductors with no atom heavier than tellurium, r²SCAN's split-off energies were typically 5% under the measured ones (in Carrier and Wei, arXiv:cond-mat/0403409), while its gaps are usually too narrow, and its spin splittings have had only one test against measurement (Sakano et al., arXiv:1205.3005)."}, "notes": ["The bands, and so the gap, were made self-consistent with spin–orbit coupling, with no atom moved.", "The crystal has an inversion, which with time reversal keeps every level twofold, so no band's spins are split.", "Coordinates of k are in the reciprocal axes of the conventional cell."], "values": {"r²SCAN_gap_without_the_coupling_eV": 1.1, "r²SCAN_gap_with_the_coupling_eV": 1.1, "valence_top_at": "zone-boundary point k = (1, 0, −0.5)", "conduction_bottom_at": "near k = (0, 0.54, 0)", "valence_spin_splitting_meV": 0, "valence_spin_splitting_coefficient_α_eV_Å": 0, "conduction_spin_splitting_meV": 0, "conduction_spin_splitting_coefficient_α_eV_Å": 0}, "structure": {"cell": {"a": 13.186, "b": 5.84, "c": 7.247, "beta": 112.35}, "sites": [["Sr", "4i", -0.0025, 0, 0.2423], ["Sr", "4i", 0.3508, 0, 0.8909], ["Cr", "4i", 0.3226, 0, 0.3567], ["O", "4g", 0, 0.2481, 0], ["O", "4i", 0.2018, 0, 0.3695], ["O", "4i", 0.4139, 0, 0.5836], ["O", "8j", 0.1659, 0.2699, 0.7689]], "relaxed_in": "r²SCAN", "starting_structure": "a calculated one from the Open Quantum Materials Database"}, "ground_state": {"method": "r²SCAN", "program": "dft", "energy_above_hull_meV_per_atom": 61, "magnetic_order": "none"}, "notes_on_the_results": {"notes": ["Without the coupling, neither edge is a threefold level that lies clear of the other bands, so no split-off energy is given.", "The remaining notes are on the crystal's structure and ground state.", "At its size, the gap in r²SCAN is typically 20 to 40% too narrow, by our tests, and can be under half the real one."]}, "run_times": {"this_property": ["r²SCAN+SOC single point with band energies (16 atoms, 48 k-points, with a search for the band edges over many further k-points): 18 s on 16 vCPUs (AMD EPYC)."]}}